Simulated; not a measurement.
{"formula": "Co22B6Sb", "space_group": "Fm-3m", "property": "magnetocrystalline anisotropy and orbital moments", "method": {"name": "r²SCAN with spin–orbit coupling, by second variation with a local stand-in for r²SCAN's exchange–correlation kernel in the spins' response", "program": "dft", "known_error": "We haven't tested its orbital moments against measurements."}, "notes": ["Orbital moments are means over a site's atoms, within atomic spheres, in second variation, and positive where parallel to the atom's spin.", "The finest k-mesh has 125 points, with 160 empty bands and a smearing of 0.1 eV.", "An element's sites are numbered as they come in the structure.", "The remaining notes are on the crystal's structure and ground state.", "r²SCAN puts the magnetic metals Cr, Fe and Co too low in energy beside many of their compounds, so one that has been made can seem unstable, most of all where that element is among its competing phases.", "r²SCAN can give a metal moments that are too large, or that the real one lacks, and can choose the wrong order."], "values": {"anisotropy_constant_MJ_per_m3": null, "spin_magnetisation_T": 1.34, "orbital_moments_μB": {"spins along a": {"Co1": 0.072, "Co2": 0.049, "Co3": 0.06, "Sb": 0.002}}}, "structure": {"cell": {"a": 10.471}, "sites": [["Co", "8c", 0.25, 0.25, 0.25], ["Co", "32f", 0.3801, 0.3801, 0.3801], ["Co", "48h", 0, 0.1736, 0.1736], ["B", "24e", 0.279, 0, 0], ["Sb", "4a", 0, 0, 0]], "relaxed_in": "r²SCAN", "starting_structure": "a calculated one from the Materials Project"}, "ground_state": {"method": "r²SCAN", "program": "dft", "energy_above_hull_meV_per_atom": 88, "magnetic_order": "ferromagnetic"}, "notes_on_the_results": {"notes": ["Spin–orbit coupling is added to the collinear state by second variation. In r²SCAN the spin moments within atomic spheres are Co1 2.27, Co2 1.41, Co3 1.63, B −0.11 μB.", "The crystal and its order are cubic, so to second order in the coupling no direction is favoured. The fourth-order constant that is left isn't calculated. In a metal it is usually some hundredths of a MJ/m³, but can be much more where an atom has a large orbital moment."]}, "run_times": {"this_property": ["r²SCAN single point with force-theorem magnetic anisotropy (29 atoms, 5×5×5 k-mesh, spin-polarised): 59 s on 16 vCPUs (AMD EPYC)."]}}